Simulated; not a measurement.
{"formula": "CaF2", "space_group": "Pnma", "property": "point defect", "of": {"defect": "Sc on Ca's site"}, "method": {"name": "r²SCAN supercell at one k-point, searched from several starting structures in PBEsol, relaxed in VASP, given its energies by single points in our DFT code, corrected for its size, and set against HSE06's band edges", "program": "VASP 6.6.1 for the supercells' structures, with our DFT code for their energies, our DFT code for the band edges and the permittivity, and pydefect 0.10.1 for the correction", "known_error": "Twenty donors' levels were 0.15 eV from measured ones on average, but the seven deeper than 0.1 eV were 0.4 off and the worst 1.4; formation energies were 0.5 eV off for Schottky and Frenkel pairs, nearly all in halides, and a like calculation of neutral oxygen vacancies was 0.8 eV off. All those tests but the oxygen vacancies' had VASP's energies for the supercells, and not our DFT code's. The cells weren't relaxed again in our DFT code, which would usually change the energies only slightly. A capture's relaxation and emission peak are more sensitive to that."}, "notes": ["Charges from +1 to −3 were calculated, in a supercell of 72 atoms whose images lie 9.8 Å apart. There, at one mean-value k-point, away from Γ, VASP relaxed 23 defect structures with PBEsol, and then, with r²SCAN, the best at each charge that the defect held. A relaxation stops, often at its first step in the second functional, once it is predicted to gain under 4 meV more in the first or 8 meV in the second, and that gain is counted. One that runs out of steps may have up to 50 meV left. The size correction (after Kumagai and Oba) uses a static permittivity of 10.0 to 11.6 by axis.", "The remaining notes are on the crystal's structure and ground state.", "A real form can lie above another if it is made at high pressure or temperature. DFT can also misrank two forms, as r²SCAN puts rutile above anatase, and hcp Co above bcc.", "The gap of a halide in r²SCAN is typically 25 to 35% too narrow, by our tests."], "caution": "Some of these results are doubtful; see the notes after them.", "values": {"host_band_gap_eV": 10.02, "stable_charges": [1, 0, -1, -2], "transition_levels": [{"charges": "+1/0", "above_valence_band_eV": 7.86, "below_conduction_band_eV": 2.16}, {"charges": "0/-1", "above_valence_band_eV": 9.29, "below_conduction_band_eV": 0.72}, {"charges": "-1/-2", "above_valence_band_eV": 9.87, "below_conduction_band_eV": 0.15}], "formation_energy_with_fermi_level_at_valence_band_top_eV": {"+1": -6.69, "0": 1.16, "-1": 10.46, "-2": 20.32, "-3": 30.35}, "formation_energy_with_fermi_level_in_mid_gap_eV": -1.68, "growth_for_these_energies": {"favours_the_defect": "most", "chemical_potentials_from_elements_at_0_K_eV": {"Sc": 0.0, "Ca": -1.18}, "in_equilibrium_with": ["elemental Sc", "solid Ca₁₃Sc₆F₄₃ (structure by analogy)"]}, "unpaired_electrons": {"+1": 0, "0": 1, "-1": 2, "-2": 1}, "capture_of_a_carrier": {"charge_before": 0, "captures": "hole", "zero_phonon_line_eV": 7.86, "relaxation_energy_eV": 2.04, "mean_phonon_energy_meV": 43, "huang_rhys_factor": 47.1, "classical_barrier_to_nonradiative_capture_eV": 4.16, "emission_peak_if_radiative_eV": 5.82, "emission_width_at_300_K_eV": 0.85}}, "structure": {"cell": {"a": 5.927, "b": 3.563, "c": 6.972}, "sites": [["Ca", "4c", 0.2492, 0.25, 0.111], ["F", "4c", 0.3573, 0.25, 0.426], ["F", "4c", 0.479, 0.25, 0.8355]], "relaxed_in": "r²SCAN", "starting_structure": "a calculated one from the Materials Project"}, "ground_state": {"method": "r²SCAN", "program": "our DFT code", "energy_above_hull_meV_per_atom": 35, "magnetic_order": "none"}, "notes_on_the_results": {"notes": ["Aligned by the mean electrostatic potential, HSE06's valence-band top lies 1.04 eV below r²SCAN's, and its conduction-band bottom 0.25 eV above r²SCAN's, whose gap is 8.73 eV with the supercell's settings. Unless it is said below, a deep level stays put while those edges move, so its depth changes by that edge's shift.", "The formation energies and levels are from single points in our DFT code with r²SCAN, at the same k-point, on the structures that VASP relaxed: the perfect cell's and the defect's at charges of +1, 0, −1, −2 and −3. The elements' energies are our DFT code's too, as the chemical potentials are. The structures, the spins, the orbitals that decide which states count and the relaxation that follows a capture are VASP's. So are r²SCAN's own gap and band edges above, and the energy by which the perfect crystal traps a carrier, which therefore compares only roughly with the energies here.", "At a charge of +1, it has 9 F at 2.11 to 2.92 Å, where Ca had 9 F at 2.29 to 2.73 Å. At a charge of 0, with one unpaired electron and 93% of the atoms' spin on one Sc, it has 7 F at 2.15 to 2.93 Å, where Ca had 9 F at 2.29 to 2.73 Å (of which 2 F are now 2.77 to 2.94 Å away), and lies 0.3 Å off the site. At a charge of −1, with two unpaired electrons and 80% of the atoms' spin on one Sc, it has 6 F at 2.22 to 2.48 Å, where Ca had 9 F at 2.29 to 2.73 Å (of which 3 F are now 2.88 to 3.29 Å away), and lies 0.5 Å off the site. At a charge of −2, with one unpaired electron and 73% of the atoms' spin on one Sc, it has 6 F at 2.19 to 2.52 Å, where Ca had 9 F at 2.29 to 2.73 Å (of which 3 F are now 3.19 to 3.35 Å away), and lies 0.5 Å off the site.", "At a charge of 0 the defect can capture a hole from the valence-band top, which frees 7.86 eV. The atoms then move, by 3.7 amu^½ Å in mass-weighted distance, and give 2.04 eV to phonons, so the emission peaks at 5.82 eV. Of that relaxation, 0.68 eV is the correction for the cell's size, mostly for the ions' polarisation beyond it. The motion and its forces are only those within the cell. By the forces that set off that motion, the phonons' mean energy is 43 meV, and so the Huang–Rhys factor is 47. That makes the band 0.70 eV wide at half its height in the cold, and 0.85 eV at 300 K. The two states' parabolas cross 4.2 eV up, which is the classical barrier to capture without light. Any error in HSE06's gap passes into these energies. Stiff modes rule the phonons' mean energy, so the Huang–Rhys factor is a lower bound. The hole is taken from its band's edge, though by this method it first traps itself in this crystal, by 1.85 eV, which would lower the zero-phonon line by as much. In our tests in GaN, this method's emission peaks were 0.15 to 0.9 eV too low.", "Where Sc has a partly filled d or f shell, its levels are less sure, since r²SCAN misplaces such a shell. That near the conduction-band bottom, and at so high a charge, (−1/−2) may not lie in the gap at all, given the error of the correction for the cell's size.", "F₂ is taken as no richer than at 1000 K and 1 bar, and all else is at 0 K. With the Fermi level less than 6.69 eV above the valence-band top its energy is below zero, so it would form until it had pushed the Fermi level back.", "At a charge of −3, where it isn't stable, the last carriers may be the band's own, which only so small a cell holds near the defect. The level (−1/−2) lies inside r²SCAN's own conduction band, and would leave the gap if it moved with that edge to HSE06's. By this method, the last electron at a charge of −1 and −2 is bound hardly more deeply, if at all, than one that traps itself in the perfect crystal, which gains 0.62 eV with its self-interaction avoided. So it may belong or pass to the host, and those charges may not be stable. Each charge's spin was chosen at a k-point that splits degenerate levels, and in PBEsol unless another came close there, so a higher one may be the true one. Only the nearest neighbours are listed, so longer bonds may be left out. HSE06 often makes so wide a gap too narrow, by a few tenths of an eV or, in the widest, by over 2 eV, so levels may lie further from one edge or both than is given, and one just inside the true gap may be missed. The edges' error also passes into the formation energies of charged states, and of those with a shallow or localised carrier.", "The remaining notes are on the crystal's structure and ground state.", "The crystal lies 35 meV per atom above another structure of this formula, a measured one (COD 2300449) in space group Fm-3m."]}, "run_times": {"this_property": ["Our DFT code, r²SCAN single point, 7 runs: from 6 s (12 atoms, 60 k-points) to 2.0 min (72 atoms, 1 k-point, spin-polarised, charged cell) on 4 vCPUs, summing to 7.3 min.", "Our DFT code, HSE06 single point (12 atoms, 32 k-points): 14 s on 16 vCPUs (AMD EPYC).", "Our DFT code, r²SCAN single point with band energies (12 atoms, 160 k-points, bands at 4 k-points): 9 s on 4 vCPUs (AMD EPYC).", "Our DFT code, r²SCAN DFPT Γ-point phonons, permittivity and Born charges with their ground state (12 atoms, 60 k-points, further k-points of its own for the field's response): 15 s on 16 vCPUs (AMD EPYC).", "pydefect, finite-size charge corrections, 26 runs: 2 to 3 s each on 4 vCPUs (AMD EPYC), summing to 62 s.", "Its runs, timed or not, include those on the perfect crystal, and any on an element, but not those behind its hull of competing phases."]}}